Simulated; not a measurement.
{"formula": "TiBe12", "space_group": "I4/mmm", "property": "relaxed structure and ground state", "method": {"name": "SCAN", "program": "VASP 6.6.1", "in_general": "The crystal is relaxed with density functional theory in VASP, a plane-wave PAW code, using SCAN, a meta-GGA functional, with spin. DFT starts from a learned potential's guess (PET-MAD or PET-OMat) where that lies near the starting structure, and from the starting structure too where the guess goes far. A few collinear magnetic orders are tried wherever a moment survives, and the relaxation keeps the starting symmetry unless such an order lowers it. All this is at 0 K, for perfectly ordered crystals, without zero-point energy, spin–orbit coupling, a Hubbard U or long-range dispersion forces. VASP gives the energies, forces and stresses, and our own optimiser moves the atoms and the cell, with the stress corrected for the finite cutoff."}, "values": {"volume_Å3_per_atom": 8.56, "density_g_per_cm3": 2.33, "formation_energy_eV_per_atom": -0.134, "band_gap_eV": 0.0, "magnetic_order": "ferromagnetic", "net_spin_moment_μB_per_formula_unit": 0.18, "largest_atomic_spin_moment_μB": 0.12}, "structure": {"cell": {"a": 7.315, "c": 4.161}, "sites": [["Ti", "2a", 0, 0, 0], ["Be", "8f", 0.25, 0.25, 0.25], ["Be", "8i", 0.3505, 0, 0], ["Be", "8j", 0.2833, 0.5, 0]], "relaxed_in": "SCAN", "starting_structure": "a calculated one from the Materials Project", "before_relaxation": {"space_group": "I4/mmm", "cell": {"a": 7.325, "c": 4.164}, "sites": [["Ti", "2a", 0, 0, 0], ["Be", "8f", 0.25, 0.25, 0.25], ["Be", "8i", 0.3508, 0, 0], ["Be", "8j", 0.2829, 0.5, 0]]}}, "notes_on_the_results": {"notes": ["Relaxed TiBe₁₂: space group I4/mmm, 13 atoms in the primitive cell, 8.56 Å³ per atom, 2.33 g/cm³", "Neighbours: Ti has 20 Be (4 at 2.56, 8 at 2.62 and 8 at 2.79 Å). Be1 has 10 Be (2 at 2.08, 4 at 2.12 and 4 at 2.23 Å) and 2 Ti at 2.79 Å [icosahedron]. Be2 has 13 Be at 2.19 to 2.59 Å and 1 Ti at 2.56 Å. Be3 has 10 Be at 2.12 to 2.34 Å and 2 Ti at 2.62 Å [distorted icosahedron].", "Formation energy: −0.134 eV per atom, from ω-Ti (space group P6/mmm, ferrimagnetic in SCAN, unlike the real metal; SCAN puts this form 27 meV per atom lower than hcp Ti) and hcp Be (space group P6_3/mmc).", "Magnetism: undecided, since no order with opposed spins was tried. The results here are for parallel spins, which make it ferromagnetic, with a net moment of 0.18 μB per formula unit (μ₀M = 0.018 T). The moments within atomic spheres, whose radii are about 0.4 of each atom's shortest bond and so grow with it, are Ti 0.12 μB. DFT often gives a metal weak moments that the real one lacks, so these may not be real.", "This is the lowest state found from two collinear starts. On the structure relaxed from parallel spins, rougher runs with fewer k-points give the states these energies in meV per Ti: parallel, 0; no moments, +12.7. With each relaxed and with the full k-points, the best other state lies 10.3 meV per Ti higher.", "Band gap (SCAN): none, so it is a metal. The density of states at the Fermi level, averaged over about 0.1 eV, is 0.22 per eV per atom. Its spin polarisation is 1%, in favour of the minority spin."]}, "run_times": {"this_calculation": ["VASP, SCAN single point, 5 runs (13 atoms): from 95 s (384 k-points) to 11 min (384 k-points, spin-polarised) on 4 vCPUs (AMD EPYC), summing to 23 min.", "The learned potential PET-OMat, finite-difference Hessian to precondition DFT's relaxation, 3 runs (13 atoms): 12 to 16 s each on 4 vCPUs (AMD EPYC), summing to 42 s.", "VASP, SCAN relaxation, 3 runs (13 atoms, 3 steps): from 1.8 min (384 k-points) to 11 min (160 k-points, spin-polarised) on 16 vCPUs, summing to 21 min.", "VASP, SCAN single point with band energies (13 atoms, 384 k-points, bands at 129 k-points, spin-polarised): 6.6 min on 16 vCPUs (AMD EPYC).", "Together these used 8.8 vCPU-hours."]}}